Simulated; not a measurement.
{"formula": "CsHoCoSe3", "space_group": "Cmcm", "property": "lattice thermal conductivity", "of": {"temperature_K": 300}, "method": {"name": "the phonons' Boltzmann equation with three-phonon, four-phonon and isotope scattering but none by spins, and wave-like tunnelling between branches, on forces from r²SCAN+rVV10", "program": "Our DFT code, phono3py 4.13 and FourPhonon 1.3, with our own scripts for the force constants", "known_error": "In our test of r²SCAN near 300 K on 44 crystals that are bonded in three dimensions, it lay typically 13% above single crystals' measured values and 50% above polycrystals', and one in ten was off by a factor of 2. None of those was a metal or a magnet, or held hydrogen."}, "notes": ["The crystal is taken as perfectly ordered, and any mixing of its elements on one kind of site, as in a solid solution, would usually lower the conductivity, and greatly if their masses differ widely.", "The conductivity is a mean over directions, for the perfect lattice as it is at 0 K, whether or not that survives to this temperature.", "The force constants were fitted to the forces in 58 randomly displaced supercells, with Born charges found by perturbation theory in our DFT code with PBEsol+U, on the crystal as relaxed in that, with a U of 3.32 eV on Co.", "The strongest bonds set the cubic forces' share, which says little of a loosely held atom.", "The carriers' medians are weighted by the heat that each mode carries, and that of the free path needn't be the product of the other two. These medians follow whichever modes still carry the heat, so more scattering can raise them.", "The carriers' speed along a direction is only its part that way, and the figures that name no direction are of the mean.", "Branches are counted from the lowest at each wavevector.", "The phonons' mesh has 750 wavevectors, and a listed mode's share of the heat is that of all its equivalent wavevectors together. The modes nearest Γ also stand for the longer waves that the mesh misses, so their shares, and those of the lowest frequencies, depend on the mesh.", "Tunnelling between branches is in the conductivity, and is left out of the shares of the heat and of the medians.", "The 4f levels of Ho, which scatter phonons and hold heat in a real crystal, are left out.", "An element's sites are numbered in the order in which the structure lists them.", "The heat capacity and the diffusivity too are the vibrations' alone.", "Wavevectors q are in the reciprocal axes of the conventional cell. After ≡ comes the shortest equivalent one.", "Our tests of these vibrations against measurement had no crystal with a partly filled 4f shell in the core.", "The remaining notes are on the crystal's structure and ground state.", "Ho is calculated as trivalent, with its 4f electrons held in the core, so their moment and levels are left out. Its PAW file is pslibrary's, regenerated with an added f projector that was set by agreement with VASP.", "r²SCAN's large moments can open a gap in a chalcogenide or pnictide of Fe, Co or Ni that is really a metal, as FeSe is, though a real gap may also be over twice as wide.", "r²SCAN+rVV10 can choose the wrong magnetic order, or give one to a crystal that really has none."], "caution": "Some of these results are doubtful; see the notes after them.", "values": {"conductivity_W_per_m_K": 1.7, "conductivity_by_axis_W_per_m_K": {"a": 2.9, "b": 0.75, "c": 1.4}, "isotopically_pure_conductivity_W_per_m_K": 1.7, "conductivity_in_100_nm_grains_W_per_m_K": 1.3, "conductivity_by_axis_within_one_100_nm_grain_W_per_m_K": {"a": 2.3, "b": 0.53, "c": 1.1}, "frequency_below_which_heat_is_carried_in_100_nm_grains_cm-1": {"50%": 48, "90%": 109}, "percent_of_heat_by_the_lowest_three_branches_in_100_nm_grains": 42, "lattice_thermal_diffusivity_mm2_per_s": 1.2, "isochoric_heat_capacity_MJ_per_m3_K": 1.38, "heat_carriers": {"median_free_path_nm": 16, "median_speed_km_per_s": 1.5, "median_lifetime_ps": 11, "percent_of_heat_capacity_that_carries_half_the_heat": 2.5}, "heat_carriers_along_the_best_direction": {"median_speed_km_per_s": 1.3, "median_lifetime_ps": 10, "percent_of_heat_capacity_that_carries_half_the_heat": 2.2}, "heat_carriers_along_the_worst_direction": {"median_speed_km_per_s": 0.98, "median_lifetime_ps": 18, "percent_of_heat_capacity_that_carries_half_the_heat": 0.3}, "frequency_below_which_heat_is_carried_cm-1": {"50%": 42, "90%": 100}, "percent_of_heat_by_frequency_cm-1": {"0 to 20": 20, "20 to 40": 28, "40 to 60": 25, "60 to 80": 11, "80 to 100": 6, "100 to 120": 4, "120 to 140": 1, "140 to 160": 2, "over 160": 4}, "percent_of_heat_by_branch": {"1": 12, "2": 18, "3": 22, "4": 10, "5": 6, "6": 3, "7 to 36": 29}, "modes_that_carry_the_most_heat": [{"branch": 3, "at": "q = (1/15, 0, 0)", "equivalent_wavevectors": 2, "frequency_cm-1": 19, "speed_km_per_s": 3.4, "lifetime_ps": 79, "percent_of_heat": 3.6}, {"branch": 3, "at": "q = (0, 1/5, 0)", "equivalent_wavevectors": 2, "frequency_cm-1": 11, "speed_km_per_s": 2.6, "lifetime_ps": 92, "percent_of_heat": 1.6}, {"branch": 2, "at": "q = (0, 0, 1/5)", "equivalent_wavevectors": 2, "frequency_cm-1": 12, "speed_km_per_s": 1.9, "lifetime_ps": 90, "percent_of_heat": 1.5}, {"branch": 2, "at": "q = (1/15, 0, 0)", "equivalent_wavevectors": 2, "frequency_cm-1": 11, "speed_km_per_s": 1.9, "lifetime_ps": 100, "percent_of_heat": 1.5}, {"branch": 3, "at": "q = (1/15, 1/5, 0)", "equivalent_wavevectors": 4, "frequency_cm-1": 22, "speed_km_per_s": 3.2, "lifetime_ps": 23, "percent_of_heat": 1.5}, {"branch": 2, "at": "q = (1/15, 0, 1/5)", "equivalent_wavevectors": 4, "frequency_cm-1": 19, "speed_km_per_s": 2.2, "lifetime_ps": 46, "percent_of_heat": 1.5}, {"branch": 2, "at": "q = (1/15, 1/5, 1/5)", "equivalent_wavevectors": 8, "frequency_cm-1": 20, "speed_km_per_s": 2.1, "lifetime_ps": 26, "percent_of_heat": 1.3}, {"branch": 2, "at": "q = (1/15, 1/5, 0)", "equivalent_wavevectors": 4, "frequency_cm-1": 12, "speed_km_per_s": 1.7, "lifetime_ps": 72, "percent_of_heat": 1.3}], "heat_capacity_weighted_anharmonic_linewidth_percent_of_frequency": 1.7, "cubic_forces_at_classical_thermal_displacements_percent_of_harmonic": 21, "four_phonon_percent_of_heat_carrying_phonons_scattering": 14, "tunnelling_percent_of_conductivity": 4}, "structure": {"cell": {"a": 4.074, "b": 15.809, "c": 10.758}, "sites": [["Cs", "4c", 0, 0.2598, 0.25], ["Ho", "4a", 0, 0, 0], ["Co", "4c", 0, 0.5356, 0.25], ["Se", "4c", 0, 0.9468, 0.25], ["Se", "8f", 0, 0.3824, 0.5618]], "relaxed_in": "r²SCAN+rVV10", "starting_structure": "a calculated one from the Materials Project"}, "ground_state": {"method": "r²SCAN+rVV10", "program": "our DFT code", "energy_above_hull_meV_per_atom": 0, "magnetic_order_without_4f_moments": "antiferromagnetic"}, "notes_on_the_results": {"notes": ["The forces are those of the antiferromagnetic state that was calculated, at 0 K. Its spins then have less symmetry than the crystal, so the fit averages the force constants over their domains, and misses the harmonic forces by 0.2%. Heat that the spins carry is left out, and so is their scattering of phonons. That scattering would lower the lattice's part, above all where the spins are disordered. In our test at 300 K, MnF₂, MnO and MnTe, and NiO and Fe₂O₃ with a U, came out at 0.7 to 1.4 times their measured conductivities, but Cr₂O₃ at 3.4 times.", "The conductivity would be 18% higher without four-phonon scattering, and 2% lower in the relaxation-time approximation.", "Our own correction for the longest sound waves, which phono3py's mesh samples poorly, gives 9% of the conductivity.", "The grains' walls are taken to scatter every phonon. The conductivity in grains includes 0.07 W/(m K) of tunnelling, which was calculated again with the walls' scattering added to the modes' widths. The values by axis within one grain include tunnelling.", "Tunnelling isn't calculated again for the mean values without four-phonon scattering and with one isotope of each element, but is held at 0.07 W/(m K).", "By the fitted force constants, the lowest optical mode at Γ is 35 cm⁻¹, with 36% of its kinetic energy on Cs, 34% on Ho and 28% on Se (20% on Se2); and the lowest mode of the waves that double the cell, at the zone-boundary point q = (1, 0, 0) ≡ (0, 1, 0), is 21 cm⁻¹, moving the atoms mostly along c, with 46% of its kinetic energy on Se (27% on Se2 and 19% on Se1), 39% on Ho and 12% on Co. Under 40 cm⁻¹ the fit can be off by tens of cm⁻¹, and can hide a weak instability. A mode can be low because its atoms are heavy, so these shares needn't show which atom is held most loosely.", "A separate calculation of its harmonic spectrum, by frozen waves, found no imaginary mode at its own wavevectors."]}, "run_times": {"this_property": ["Drawing of randomly displaced supercells: 2 s on 4 vCPUs (AMD EPYC).", "Our DFT code, r²SCAN+rVV10 single point, 62 runs (spin-polarised): from 43 s (96 atoms, 2 k-points) to 4.6 min (120 atoms, 2×2×2 k-mesh) on 16 vCPUs, summing to 98 min.", "Our DFT code, PBEsol+U single point, 4 runs (24 atoms, spin-polarised): from 29 s (8 k-points, light settings) to 48 s (16 k-points) on 4 vCPUs (AMD EPYC), summing to 2.6 min.", "Our DFT code, PBEsol+U single point (24 atoms, 60 k-points, spin-polarised): 42 s on 16 vCPUs (AMD EPYC).", "Our DFT code, PBEsol+U search for the lowest filling of the orbitals, 2 runs (24 atoms, 4 k-points, spin-polarised, light settings): 20 to 80 s each on 4 vCPUs (AMD EPYC).", "Our DFT code, PBEsol+U relaxation (24 atoms, 16 k-points, spin-polarised, 5 steps): 87 s on 16 vCPUs (AMD EPYC).", "Our DFT code, PBEsol+U single point with band energies, 3 runs (24 atoms, 60 k-points, spin-polarised): from 40 s (bands at 10 k-points) to 87 s (bands at 53 k-points) on 16 vCPUs (AMD EPYC), summing to 3.5 min.", "Our DFT code, PBEsol+U DFPT permittivity and Born charges with their ground state (24 atoms, 45 k-points, 144-point k-mesh for the field's response in a reduced basis, spin-polarised): 15 min on 32 vCPUs (AMD EPYC).", "phono3py and FourPhonon, phonon Boltzmann transport with three-phonon scattering and randomly sampled four-phonon processes, after a fit of force constants to given forces (12 atoms, 750 three-phonon q-points): 4.9 min on 16 vCPUs (AMD EPYC).", "Together these used 37 vCPU-hours."]}}